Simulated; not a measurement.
{"formula": "Ir4InSn6", "space_group": "I-42m", "property": "orbital make-up of the electronic states", "method": {"name": "r²SCAN, with Löwdin's projections of the states", "program": "our DFT code", "known_error": "In our tests on 61 crystals, our DFT code and VASP agreed within 0.05 eV on a centre and 1 point on a share nine times in ten, but another choice of orbitals often changes a share by 10 to 60% of itself, and typically moves a centre by 0.1 eV, or by 0.3 for an early metal's d and 0.7 for a metal's p."}, "notes": ["Our DFT code projects the states on free atoms' orbitals, made orthogonal by Löwdin's method, and our own script averages over energy, so counts and shares are approximate.", "A shell's centre is the mean energy of the middle 80% of its filled states, over all its element's atoms, and its marks are the means around their 10% and 90% points. Its count includes its share of the bonds, so a formally empty shell has one too.", "Energies are from the Fermi level, and states are counted down to −12 eV, or −17 for In 5s, In 5p, Sn 5s and Sn 5p. A shell may have gaps between its marks, so its centre is a mean and needn't be a level. Weight in a distant band can pull a mark far out, and the centre too.", "Densities of states are of both spins, and are converged to about 5%, except beside narrow peaks and in dips. Those at the Fermi level are averaged over about 0.1 eV, so beside a steep edge they take in its tail.", "The rest of the states lies in shells that aren't named, such as most elements' outer s, or in no orbital, as between the atoms. Most metals' empty p shells aren't projected on, so their neighbours' counts and shares take in part of that weight.", "These states are calculated without spin–orbit coupling, which would split In 5p, Ir 5d and Sn 5p."], "values": {"filled_shells": {"Ir 5d": {"electrons_per_atom": 8.2, "centre_eV": -3.37, "lower_mark_eV": -5.8, "upper_mark_eV": -1.7}, "In 5s": {"electrons_per_atom": 1.3, "centre_eV": -5.14, "lower_mark_eV": -8.5, "upper_mark_eV": -0.9}, "In 5p": {"electrons_per_atom": 1.8, "centre_eV": -4.35, "lower_mark_eV": -9.8, "upper_mark_eV": -1.1}, "Sn 5s": {"electrons_per_atom": 1.4, "centre_eV": -8.21, "lower_mark_eV": -10.7, "upper_mark_eV": -3.5}, "Sn 5p": {"electrons_per_atom": 2.5, "centre_eV": -4.17, "lower_mark_eV": -8.2, "upper_mark_eV": -1.4}}, "states_at_the_fermi_level_per_eV_per_atom": 0.28, "mean_states_per_eV_per_atom_in_ranges_from_the_fermi_level": {"−1.5 to 0 eV": 0.3, "−0.3 to 0 eV": 0.23, "0 to 0.3 eV": 0.44, "0 to 1.5 eV": 0.49}, "shares_at_the_fermi_level_percent": {"Ir 5d": 37, "Sn 5p": 34, "Sn 5s": 8, "In 5p": 7, "In 5s": 7, "the rest": 6}, "states_at_the_fermi_level_per_eV_per_atom_of_its_element": {"Ir 5d": 0.29, "In 5s": 0.22, "In 5p": 0.23, "Sn 5s": 0.042, "Sn 5p": 0.17}}, "structure": {"cell": {"a": 6.956, "c": 9.723}, "sites": [["Ir", "8i", 0.1907, 0.1907, 0.4231], ["In", "2a", 0, 0, 0], ["Sn", "4c", 0, 0.5, 0], ["Sn", "8i", 0.1559, 0.1559, 0.7056]], "relaxed_in": "r²SCAN", "starting_structure": "a calculated one from the Alexandria database"}, "ground_state": {"method": "r²SCAN", "program": "our DFT code", "energy_above_hull_meV_per_atom": 80, "magnetic_order": "none"}, "notes_on_the_results": {"notes": ["Within 1.5 eV of the Fermi level the density of states, per eV and atom and averaged over about 0.1 eV, is highest (0.64) at +1.15 eV. Within 1.5 eV of the Fermi level it is lowest (0.20) at −0.60 eV."]}, "run_times": {"this_property": ["Our DFT code, r²SCAN single point with density of states (11 atoms, 7×7×7 k-mesh, 14×14×14 k-mesh for the density of states): 65 s on 16 vCPUs (AMD EPYC)."]}}